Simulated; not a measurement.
{"formula": "MgPtGe2", "space_group": "Cmcm", "property": "orbital make-up of the electronic states", "method": {"name": "r²SCAN, with Löwdin's projections of the states", "program": "our DFT code", "known_error": "In our tests on 61 crystals, our DFT code and VASP agreed within 0.05 eV on a centre and 1 point on a share nine times in ten, but another choice of orbitals often changes a share by 10 to 60% of itself, and typically moves a centre by 0.1 eV, or by 0.3 for an early metal's d and 0.7 for a metal's p."}, "notes": ["Our DFT code projects the states on free atoms' orbitals, made orthogonal by Löwdin's method, and our own script averages over energy, so counts and shares are approximate.", "A shell's centre is the mean energy of the middle 80% of its filled states, over all its element's atoms, and its marks are the means around their 10% and 90% points. Its count includes its share of the bonds, so a formally empty shell has one too.", "Energies are from the Fermi level, and states are counted down to −12 eV, or −17 for Ge 4s and Ge 4p. A shell may have gaps between its marks, so its centre is a mean and needn't be a level. Weight in a distant band can pull a mark far out, and the centre too.", "Densities of states are of both spins, and are converged to about 5%, except beside narrow peaks and in dips. Those at the Fermi level are averaged over about 0.1 eV, so beside a steep edge they take in its tail.", "The rest of the states lies in shells that aren't named, such as most elements' outer s, or in no orbital, as between the atoms. Most metals' empty p shells aren't projected on, so their neighbours' counts and shares take in part of that weight.", "These states are calculated without spin–orbit coupling, which would split Pt 5d."], "structure": {"cell": {"a": 3.941, "b": 9.326, "c": 7.608}, "sites": [["Mg", "4c", 0, 0.0777, 0.25], ["Pt", "4c", 0, 0.7909, 0.25], ["Ge", "8f", 0, 0.3632, 0.0425]], "relaxed_in": "r²SCAN", "starting_structure": "a calculated one from the Alexandria database"}, "values": {"filled_shells": {"Pt 5d": {"electrons_per_atom": 9.0, "centre_eV": -4.51, "lower_mark_eV": -6.4, "upper_mark_eV": -2.6}, "Ge 4s": {"electrons_per_atom": 1.6, "centre_eV": -8.9, "lower_mark_eV": -11.9, "upper_mark_eV": -2.4}, "Ge 4p": {"electrons_per_atom": 3.0, "centre_eV": -4.23, "lower_mark_eV": -8.7, "upper_mark_eV": -1.0}}, "states_at_the_fermi_level_per_eV_per_atom": 0.26, "mean_states_per_eV_per_atom_in_ranges_from_the_fermi_level": {"−1.5 to 0 eV": 0.29, "−0.3 to 0 eV": 0.25, "0 to 0.3 eV": 0.28, "0 to 1.5 eV": 0.32}, "shares_at_the_fermi_level_percent": {"Ge 4p": 44, "Ge 4s": 20, "Pt 5d": 19, "the rest": 17}, "states_at_the_fermi_level_per_eV_per_atom_of_its_element": {"Pt 5d": 0.2, "Ge 4s": 0.1, "Ge 4p": 0.23}}, "ground_state": {"method": "r²SCAN", "program": "our DFT code", "energy_above_hull_meV_per_atom": 87, "magnetic_order": "none"}, "notes_on_the_results": {"notes": ["Within 1.5 eV of the Fermi level the density of states, per eV and atom and averaged over about 0.1 eV, is highest (0.43) at +1.35 eV. Within 1.5 eV of the Fermi level it is lowest (0.24) at −0.20 eV."]}, "run_times": {"this_property": ["Our DFT code, r²SCAN single point with density of states (8 atoms, 500 k-points, 2,916-point k-mesh for the density of states): 18 s on 16 vCPUs (AMD EPYC)."]}}